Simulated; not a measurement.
{"title": "On amorphous Al₂O₃ with 7.2 F per nm², Al(C₂H₅)₃ hands one C₂H₅ to one Al atom, and leaves with one of the surface's halogen atoms", "sort": "barrier of a ligand exchange", "process": "A model of a step in thermal atomic layer etching. Materials and reagents are varied systematically, so this pair needn't be a known or workable etch.", "equation": "F* + Al(C₂H₅)₃ → C₂H₅* + AlF(C₂H₅)₂", "notation": "A star marks what is bound to the surface. Each gas is the one written molecule, though some would condense or form dimers, as those of Al and Ga do strongly.", "surface": "amorphous Al₂O₃ with 7.2 F per nm². The reacting atom is one of the top Al atoms, chosen for its bonds to F. It starts with 2 O and 2 F as neighbours, of which 1 F is terminal. Only paths that hand the ligand to that atom were searched.", "series": [{"series": "On fluorides and fluorinated surfaces, Al(C₂H₅)₃ hands one C₂H₅ to a metal atom, and leaves with one of the surface's halogen atoms", "what_changes": "the surface", "here": "amorphous Al₂O₃ with 7.2 F per nm²"}, {"series": "On surfaces of Al₂O₃ that end in a halide, Al(C₂H₅)₃ hands one C₂H₅ to a metal atom, and leaves with one of the surface's halogen atoms", "what_changes": "the face or the site", "here": "amorphous Al₂O₃ with 7.2 F per nm²"}, {"series": "On amorphous Al₂O₃ with 7.2 F per nm², AlL₃ hands one L to one Al atom, and leaves with one of the surface's halogen atoms", "what_changes": "the ligand L", "here": "C₂H₅"}], "method": {"slab": "The slab was cut from a glass that the learned potential PET-MAD-S 1.6 quenched from the melt, and that r²SCAN+rVV10 relaxed to zero stress. Its lower part is held, and carries three split water molecules. That potential placed the water, and annealed the slab, and r²SCAN+rVV10 then chose among several forms. The top's F atoms took the places of the hydroxyls from four split water molecules. A search with that potential then led to a lower form of its top, which DFT confirmed and relaxed. For this record DFT relaxed all but the 52 held atoms of the slab's 103 (Al₃₆H₆O₅₃F₈), in a periodic cell of 10.36 by 10.70 Å at 90° (1.11 nm²) that is 30 Å high.", "dft": "Plane-wave PAW DFT, with a cutoff of 570 eV (around which the plane waves fade out), the Γ point alone, Gaussian smearing of 0.02 eV and a dipole correction. Each gas is one molecule in a box, at the same cutoff. Structures were converged on r²SCAN+rVV10's own forces, to 0.03 eV/Å unless a doubt says otherwise, by our optimiser, in which a learned potential only chooses the next point. Each energy is then a single point with a search for lower electronic states, magnetic ones included. The values in HSE06-D3(BJ), rev-vdW-DF2, RPBE and ωB97M-V are such single points on r²SCAN+rVV10's structures, and not those methods' own minima or saddles. RPBE has no dispersion term, so can put a state that dispersion binds, as it does a large adsorbed molecule, far too high.", "search": "Paths were searched with the potential PET-MAD (PET-MAD-S 1.6, learned from r²SCAN without spin), with D3(BJ) added. From 39 choices of reacting atoms it relaxed 224 poses with the bonds half made, tried to climb from 44 of them to saddles, and drove the bonds from 20 other starts, and found 14 paths, repeats included. The choices were of these sorts: Al goes to a terminal F of the same Al atom; Al goes to a terminal F that isn't bonded to that Al atom; Al goes to a bridging F of the same Al atom; Al goes to a bridging F that isn't bonded to that Al atom. 7 of the lowest paths were then tried in DFT. The record gives one that runs downhill from the gas if there is one, and otherwise the lowest, preferring those without side reactions. Each saddle has a negative curvature in DFT, and was followed down on both sides. A lower path, or another reaction altogether, may exist. Any barrier between the gas and the path's start wasn't searched for in DFT. Where a path's products lie above its saddle, it was ranked mostly by their energy in the potential. The potential also searched for deeper bound states, from about 30 starts in which the ligand had already passed.", "zero_point_terms": "They are harmonic, from the vibrations of 19 atoms at and around the reacting bonds, with all the others held. None is given for a value whose free molecule isn't wholly among those atoms.", "warnings": "The optimiser's points go through the program's interface for dynamics, which can warn of a trajectory's energy whenever the search jumps to an unrelated structure. A real change of electronic state at a given structure shows against its single point, and is then listed as a doubt."}, "known_errors": ["This sort missed our check against the temperatures at which chlorosilanes begin to exchange Cl for F on fluoride powders, which tests only an order. Over 14 cases, the path's highest point over the free reagent in r²SCAN+rVV10 put 16 of 22 like pairs (73%) in the measured order, where the mark was 75% and chance gives 50%. No other reagent or sort of surface was tested. Si(CH₃)₄, which doesn't react, lay above SiCl₄ on 5 of the 5 fluorides that have both values, where the mark was 5 of 6. No single step's measured barrier was found.", "A search with twice the effort and another seed led DFT to a highest saddle or a product over 0.1 eV lower in 8 of 28 repeated cases (by up to 1.19 eV), and to another sort of outcome in 3. On bare oxides alone, it found a lower one in 4 of 7. A finer k-mesh changed 14 cases' energies by 0.003 eV on average (0.4% of their mean size), and by at most 0.01.", "Molecules and crystals passed our check of the changes between like cases, against measured or tabulated enthalpies, which include the vibrations that these energies lack. r²SCAN+rVV10's mean errors, with their shares of the enthalpies' mean size, were 0.17 eV (5%) for 19 sublimations of halides, 0.10 eV (9%) for 13 gaseous dimers and adducts, 0.31 eV (33%) for 9 gas reactions that each exchange two to four F for Cl (half of it from InF₃ alone) and 0.33 eV (35%) for 4 reactions that form gaseous acetylacetonates. In the first two groups its values mostly lie above the enthalpies. On r²SCAN+rVV10's structures the four shares were 4, 8, 50 and 52% in HSE06-D3(BJ); 11, 10, 39 and 46% in rev-vdW-DF2; 43, 42, 41 and 53% in RPBE; 4, 5, 35 and 24% in ωB97M-V.", "Energies are electronic ones, extrapolated to no smearing, with no zero-point, thermal or entropy terms and no spin–orbit coupling. They hold for this slab and coverage, and the slab's size wasn't varied for this case."], "doubts": ["This is one patch of 1.1 nm² of one glass, whose sites differ from each other and from other patches'.", "Some of these results are doubtful; see the notes after them."], "reacting_bonds": {"site_and_mechanism": "Al goes to a terminal F of the same Al atom", "bonds_to_form": ["C119–Al84", "Al104–F101"], "bonds_to_break": ["Al104–C119"], "bonds_free_to_break_or_stay": ["F101–Al84"]}, "outcome": "One saddle was found on the path. This path's largest rise is from the adsorbed complex to the products apart. Off this path, a larger rise is the leaving molecule's desorption (with any later settling of the surface), after the exchange, from the most strongly bound state that a separate search found.", "values": [{"quantity": "barrier", "definition": "The energy of the saddle less that of the adsorbed complex. The path itself starts 0.42 eV above the latter, and no barrier between those two was calculated.", "eV": {"r²SCAN+rVV10": 0.59, "HSE06-D3(BJ)": 0.65, "rev-vdW-DF2": 0.65, "RPBE": 0.6, "ωB97M-V": 0.6}, "agreement": "The slab's 4 methods with dispersion span 0.06 eV, or 10% of r²SCAN+rVV10's value.", "zero_point_term_to_add_eV": {"r²SCAN+rVV10": -0.02}}, {"quantity": "saddle's energy from the gas", "definition": "The energy of the saddle less that of the reactants apart. It's negative where the saddle lies below the gas's level.", "eV": {"r²SCAN+rVV10": -1.2, "HSE06-D3(BJ)": -1.23, "rev-vdW-DF2": -0.98, "RPBE": 0.06, "ωB97M-V": -1.18}, "agreement": "The slab's 4 methods with dispersion agree on the sign, and span 0.25 eV, or 21% of r²SCAN+rVV10's value. RPBE, without dispersion, has the opposite sign to r²SCAN+rVV10."}, {"quantity": "reverse barrier", "definition": "The energy of the saddle less that of the path's end.", "eV": {"r²SCAN+rVV10": 0.17, "HSE06-D3(BJ)": 0.17, "rev-vdW-DF2": 0.19, "RPBE": 0.08, "ωB97M-V": 0.19}, "agreement": "The slab's 4 methods with dispersion span 0.02 eV, or 12% of r²SCAN+rVV10's value.", "zero_point_term_to_add_eV": {"r²SCAN+rVV10": 0.0}}, {"quantity": "largest rise", "definition": "Each method's own largest rise from one state to a later one, between the reactants and the products, among the path's states that it calculated. In r²SCAN+rVV10 it's from the adsorbed complex to the products apart.", "eV": {"r²SCAN+rVV10": 1.51, "HSE06-D3(BJ)": 1.54, "rev-vdW-DF2": 1.29, "RPBE": 0.6, "ωB97M-V": 1.45}, "agreement": "The slab's 4 methods with dispersion span 0.25 eV, or 17% of r²SCAN+rVV10's value."}, {"quantity": "adsorption energy", "definition": "The energy of the adsorbed complex less that of the reactants apart. It's negative where the gas binds. That state is a chemically bound adduct, with Al104–F85 formed. Only places near the reacting sites were searched.", "eV": {"r²SCAN+rVV10": -1.8, "HSE06-D3(BJ)": -1.88, "rev-vdW-DF2": -1.63, "RPBE": -0.54, "ωB97M-V": -1.78}, "agreement": "The slab's 4 methods with dispersion agree on the sign, and span 0.25 eV, or 14% of r²SCAN+rVV10's value. RPBE, without dispersion, has the same sign as r²SCAN+rVV10."}, {"quantity": "reaction energy", "definition": "The energy of the products apart less that of the reactants apart. It's negative where the step releases energy. The surface after was relaxed from this path's end, and may not be in its lowest form.", "eV": {"r²SCAN+rVV10": -0.28, "HSE06-D3(BJ)": -0.34, "rev-vdW-DF2": -0.34, "RPBE": -0.18, "ωB97M-V": -0.33}, "agreement": "The slab's 4 methods with dispersion agree on the sign, and span 0.06 eV, or 21% of r²SCAN+rVV10's value. RPBE, without dispersion, has the same sign as r²SCAN+rVV10."}, {"quantity": "reaction energy before anything leaves", "definition": "The energy of the path's end less that of the reactants apart.", "eV": {"r²SCAN+rVV10": -1.37, "HSE06-D3(BJ)": -1.39, "rev-vdW-DF2": -1.16, "RPBE": -0.02, "ωB97M-V": -1.37}, "agreement": "The slab's 4 methods with dispersion agree on the sign, and span 0.23 eV, or 17% of r²SCAN+rVV10's value."}, {"quantity": "desorption energy of what leaves", "definition": "The energy of the products apart less that of the path's end. It includes the surface's relaxation afterwards, and no barrier to it was searched for.", "eV": {"r²SCAN+rVV10": 1.09, "HSE06-D3(BJ)": 1.05, "rev-vdW-DF2": 0.83, "RPBE": -0.16, "ωB97M-V": 1.04}, "agreement": "The slab's 4 methods with dispersion agree on the sign, and span 0.26 eV, or 24% of r²SCAN+rVV10's value. RPBE, without dispersion, has the opposite sign to r²SCAN+rVV10."}, {"quantity": "reaction energy once the surface has settled", "definition": "The same equation's energy, with the surface after in the lowest form that a separate search found for the ligand on that atom. It was relaxed by DFT, at a cutoff of 570 eV throughout, and no path to it was calculated. This record's doubts don't cover that form. In that form the metal atom has moved by 2.9 Å, and the value includes that.", "eV": {"r²SCAN+rVV10": -0.4, "rev-vdW-DF2": -0.61, "RPBE": -0.65, "HSE06-D3(BJ)": -0.42, "ωB97M-V": -0.55}, "agreement": "The slab's 4 methods with dispersion agree on the sign, and span 0.21 eV, or 52% of r²SCAN+rVV10's value. RPBE, without dispersion, has the same sign as r²SCAN+rVV10."}, {"quantity": "energy of the deepest bound state that a separate search found", "definition": "From the reactants apart. The potential proposed it, and DFT relaxed it. The way into it wasn't calculated. In it the exchange is done, and the molecule that is to leave is still adsorbed. It has the bonds Al75–F100 1.87, Al84–C105 1.94, F100–Al104 1.79, F101–Al104 1.85, Al104–C112 1.95 and Al104–C119 1.94 Å. Al84 has moved 1.1 Å.", "eV": {"r²SCAN+rVV10": -2.16, "HSE06-D3(BJ)": -2.2, "rev-vdW-DF2": -1.98, "RPBE": -1.08, "ωB97M-V": -2.15}, "agreement": "The slab's 4 methods with dispersion agree on the sign, and span 0.22 eV, or 10% of r²SCAN+rVV10's value. RPBE, without dispersion, has the same sign as r²SCAN+rVV10."}, {"quantity": "rise from that state", "definition": "The energy of the leaving gas and the surface after the step, less that state's. It is the leaving molecule's desorption (with any later settling of the surface), after the exchange, from the most strongly bound state that a separate search found. It matters only if the molecule reaches that state. The other values count from the path's own states.", "eV": {"r²SCAN+rVV10": 1.87, "HSE06-D3(BJ)": 1.86, "rev-vdW-DF2": 1.65, "RPBE": 0.9, "ωB97M-V": 1.82}, "agreement": "The slab's 4 methods with dispersion span 0.22 eV, or 12% of r²SCAN+rVV10's value."}], "rate_constants": {"about": "log₁₀ of rates in s⁻¹ over one saddle at one site, by harmonic transition-state theory. Each takes its method's energies, and r²SCAN+rVV10's quantum vibrations of the atoms that the zero-point terms cover, with those under 50 cm⁻¹ raised to that. The spread is that of the methods with dispersion. It isn't the whole error, since tunnelling, other paths, anharmonic motion and the other atoms' entropy are left out. None is given where a barrier is too low for the theory, or from a molecule that the method binds by under 3kT. They haven't been checked against measurements, and aren't rates of growth or etching.", "tables": [{"of": "From the adsorbed complex over the saddle. The molecule can desorb instead, so this doesn't rank gases by how readily they react. The products lie above this saddle, so the whole step can be far slower.", "rates": [{"celsius": 150, "log10_per_second": {"r²SCAN+rVV10": 5.5, "HSE06-D3(BJ)": 4.8, "rev-vdW-DF2": 4.8, "RPBE": 5.4, "ωB97M-V": 5.4}, "spread_in_decades": 0.7}, {"celsius": 250, "log10_per_second": {"r²SCAN+rVV10": 6.8, "HSE06-D3(BJ)": 6.3, "rev-vdW-DF2": 6.2, "RPBE": 6.8, "ωB97M-V": 6.7}, "spread_in_decades": 0.6}, {"celsius": 350, "log10_per_second": {"r²SCAN+rVV10": 7.7, "HSE06-D3(BJ)": 7.2, "rev-vdW-DF2": 7.2, "RPBE": 7.7, "ωB97M-V": 7.6}, "spread_in_decades": 0.5}]}, {"of": "Backwards from the path's end over the saddle. The molecule can desorb instead, so this doesn't rank gases by how readily they react.", "rates": [{"celsius": 150, "log10_per_second": {"r²SCAN+rVV10": 10.5, "HSE06-D3(BJ)": 10.5, "rev-vdW-DF2": 10.3, "RPBE": null, "ωB97M-V": 10.3}, "spread_in_decades": 0.2}, {"celsius": 250, "log10_per_second": {"r²SCAN+rVV10": 10.9, "HSE06-D3(BJ)": 10.9, "rev-vdW-DF2": 10.7, "RPBE": null, "ωB97M-V": 10.7}, "spread_in_decades": 0.2}, {"celsius": 350, "log10_per_second": {"r²SCAN+rVV10": 11.2, "HSE06-D3(BJ)": 11.2, "rev-vdW-DF2": 11.0, "RPBE": null, "ωB97M-V": 11.0}, "spread_in_decades": 0.2}]}]}, "notes": ["The bond Al104–F101 is already made at the path's start, so the reagent is chemically bound there, and any barrier to that bond's forming is unknown."], "states": {"about": "All of these are r²SCAN+rVV10's, unless a key names another method. An atom's number is its place in the cell, and a bonded neighbour is any atom within about 1.3 times the sum of the covalent radii, which at a saddle can be a mere contact. Energies count from the surface before the step, with any arriving gas far away. An imaginary wavenumber is from DFT's curvature along a direction that the optimiser's model gave, so its size is a lower limit. Stiff vibrations are the harmonic ones above 1300 cm⁻¹, of the atoms around the reacting bonds alone. A slab's gap and edges are those of the whole thin slab at its k-points, surface states and underside included, so they aren't the material's own. Where a molecule has no bound empty level, its LUMO is a state of its box. The dipole is the whole cell's, and is positive where its positive end is on top.", "in_order": [{"state": "the surface before the step", "is": "a minimum", "lengths_Å": {"F101–Al84": 1.64}, "bonded_neighbours_Å": {"Al84": "F101 1.64, F100 1.75, O86 1.78, O87 1.80", "F101": "Al84 1.64"}, "bader_charges_e": {"Al84": 2.6, "F101": -0.87}, "gap_eV": {"r²SCAN+rVV10": 4.63, "HSE06-D3(BJ)": 5.66}, "band_edges_from_the_vacuum_eV": {"r²SCAN+rVV10": {"highest_filled": -8.27, "lowest_empty": -3.63}, "HSE06-D3(BJ)": {"highest_filled": -9.13, "lowest_empty": -3.47}}, "dipole_e_Å": -1.2}, {"state": "the arriving gas", "is": "a molecule of AlC₆H₁₅", "lengths_Å": {"Al104–C119": 1.96}, "bonded_neighbours_Å": {"Al104": "C119 1.96, C105 1.96, C112 1.96", "C119": "H122 1.10, H121 1.10, C120 1.53, Al104 1.96"}, "bader_charges_e": {"Al104": 2.32, "C119": -0.7}, "homo_lumo_gap_eV": {"r²SCAN+rVV10": 5.06, "HSE06-D3(BJ)": 5.73}}, {"state": "the adsorbed complex", "is": "a minimum off the path, the lowest that was found with the gas whole, which may lie at another site", "energy_eV": -1.8, "lengths_Å": {"Al104–C119": 1.95, "Al104–F85": 1.79, "C112–Al84": 1.99}, "bonded_neighbours_Å": {"Al84": "F101 1.65, O86 1.80, O87 1.84, C112 1.99", "F85": "Al104 1.79, Al68 1.90", "Al104": "F85 1.79, C105 1.95, C119 1.95, C112 2.34", "C112": "H115 1.10, H114 1.10, C113 1.53, Al84 1.99, Al104 2.34", "C119": "H122 1.10, H121 1.10, C120 1.54, Al104 1.95"}, "bader_charges_e": {"Al84": 2.54, "F85": -0.92, "Al104": 2.4, "C112": -0.78, "C119": -0.7, "sum over the atoms from the gas": 0.14}, "gap_eV": {"r²SCAN+rVV10": 2.98, "HSE06-D3(BJ)": 3.78}, "dipole_e_Å": -0.9, "other_bonds_since_the_reactants": "Al75–F100, Al84–C112 and F85–Al104 formed, and Al83–F85 and Al84–F100 parted"}, {"state": "the path's start", "is": "a minimum", "energy_eV": -1.38, "lengths_Å": {"C119–Al84": 2.12, "Al104–F101": 1.8, "Al104–C119": 2.16, "F101–Al84": 1.83}, "other_bonds_since_the_reactants": "Al75–F100 formed, and Al63–F100 parted"}, {"state": "the saddle", "is": "a saddle", "energy_eV": -1.2, "lengths_Å": {"C119–Al84": 2.01, "Al104–F101": 1.76, "Al104–C119": 2.6, "F101–Al84": 1.9}, "angles_deg": {"Al104–C119–Al84": 77, "F101–Al84–C119": 93, "C119–Al104–F101": 78, "Al84–F101–Al104": 106}, "imaginary_wavenumber_per_cm": 106, "bonded_neighbours_Å": {"Al84": "F100 1.81, F101 1.90, O87 1.84, O86 1.84, C119 2.01", "F101": "Al104 1.76, Al84 1.90", "Al104": "F101 1.76, C105 1.94, C112 1.97, C120 2.47", "C119": "H122 1.09, H121 1.10, C120 1.54, Al84 2.01"}, "bader_charges_e": {"Al84": 2.56, "F101": -0.93, "Al104": 2.41, "C119": -0.71}, "gap_eV": {"r²SCAN+rVV10": 3.6, "HSE06-D3(BJ)": 4.39}, "dipole_e_Å": -0.5, "other_bonds_since_the_reactants": "Al75–F100 and Al104–C120 formed, and Al63–F100 parted"}, {"state": "the path's end", "is": "a minimum", "energy_eV": -1.37, "lengths_Å": {"C119–Al84": 1.97, "Al104–F101": 1.74, "Al104–C119": 3.35, "F101–Al84": 1.95}, "bonded_neighbours_Å": {"Al84": "F100 1.82, F101 1.95, O86 1.84, O87 1.85, C119 1.97", "F101": "Al104 1.74, Al84 1.95", "Al104": "F101 1.74, C105 1.94, C112 1.95", "C119": "H122 1.10, H121 1.10, C120 1.52, Al84 1.97"}, "bader_charges_e": {"Al84": 2.55, "F101": -0.92, "Al104": 2.4, "C119": -0.62}, "gap_eV": {"r²SCAN+rVV10": 3.86, "HSE06-D3(BJ)": 4.7}, "dipole_e_Å": -0.46, "other_bonds_since_the_reactants": "Al75–F100 formed, and Al63–F100 parted"}, {"state": "the surface after the step", "is": "a minimum", "lengths_Å": {"C119–Al84": 1.94}, "bonded_neighbours_Å": {"Al84": "F100 1.79, O86 1.80, O87 1.83, C119 1.94", "C119": "H121 1.10, H122 1.10, C120 1.54, Al84 1.94"}, "bader_charges_e": {"Al84": 2.51, "C119": -0.71}, "gap_eV": {"r²SCAN+rVV10": 3.78, "HSE06-D3(BJ)": 4.63}, "band_edges_from_the_vacuum_eV": {"r²SCAN+rVV10": {"highest_filled": -6.97, "lowest_empty": -3.19}, "HSE06-D3(BJ)": {"highest_filled": -7.64, "lowest_empty": -3.01}}, "dipole_e_Å": -0.93}, {"state": "the leaving gas", "is": "a molecule of AlC₄H₁₀F", "lengths_Å": {"Al104–F101": 1.66}, "stiff_vibrations_per_cm": [1430, 1433, 2991, 2996, 3014, 3028], "bonded_neighbours_Å": {"F101": "Al104 1.66", "Al104": "F101 1.66, C105 1.95, C112 1.95"}, "bader_charges_e": {"F101": -0.89, "Al104": 2.39}, "homo_lumo_gap_eV": {"r²SCAN+rVV10": 5.49, "HSE06-D3(BJ)": 6.04}}]}, "structures": {"about": "Positions in Å of the reacting groups and the atoms that hold them, with the vacuum along +z. The minima and saddles are r²SCAN+rVV10's. The slab is periodic in its plane, so two bonded atoms may be printed a cell apart.", "the path's start": "Al84 7.62 0.08 16.10; O86 7.48 1.84 15.66; O87 6.52 -0.63 14.82; F100 9.37 0.49 15.99; F101 8.13 -1.61 16.57; Al104 7.73 -1.48 18.33; C105 9.43 -1.13 19.24; C106 10.63 -1.74 18.49; H107 9.41 -1.52 20.26; H108 9.58 -0.05 19.34; H109 10.72 -1.32 17.48; H110 10.53 -2.82 18.37; H111 11.58 -1.55 19.00; C112 6.53 -2.99 18.71; C113 7.01 -4.34 18.16; H114 5.52 -2.80 18.34; H115 6.43 -3.08 19.80; H116 8.06 -4.56 18.39; H117 6.90 -4.31 17.06; H118 6.41 -5.19 18.50; C119 6.76 0.42 18.00; C120 6.13 0.09 19.39; H121 5.90 0.76 17.41; H122 7.38 1.32 18.16; H123 5.31 -0.61 19.31; H124 5.75 1.01 19.85; H125 6.85 -0.31 20.12", "the saddle": "Al84 7.55 0.09 16.15; O86 7.46 1.86 15.66; O87 6.53 -0.64 14.81; F100 9.31 0.48 16.04; F101 8.09 -1.66 16.62; Al104 8.04 -1.73 18.37; C105 9.50 -0.73 19.17; C106 10.83 -1.28 18.60; H107 9.50 -0.85 20.26; H108 9.44 0.34 18.97; H109 10.89 -1.14 17.52; H110 10.95 -2.35 18.80; H111 11.70 -0.78 19.04; C112 7.49 -3.52 18.97; C113 6.94 -4.55 17.96; H114 6.74 -3.38 19.76; H115 8.35 -3.96 19.48; H116 7.78 -4.99 17.41; H117 6.23 -4.11 17.26; H118 6.45 -5.39 18.44; C119 6.53 0.33 17.87; C120 5.90 -0.60 18.92; H121 5.67 0.75 17.33; H122 6.97 1.20 18.38; H123 5.44 -1.50 18.49; H124 5.11 -0.10 19.49; H125 6.59 -0.91 19.73", "the path's end": "Al84 7.49 0.13 16.20; O86 7.44 1.88 15.62; O87 6.54 -0.65 14.83; F100 9.27 0.48 16.06; F101 8.07 -1.67 16.68; Al104 8.70 -2.20 18.21; C105 10.20 -1.11 18.78; C106 11.47 -1.28 17.92; H107 10.43 -1.34 19.83; H108 9.90 -0.06 18.77; H109 11.28 -0.97 16.89; H110 11.82 -2.31 17.90; H111 12.29 -0.66 18.29; C112 8.06 -3.92 18.87; C113 7.21 -4.81 17.95; H114 7.47 -3.66 19.77; H115 8.90 -4.50 19.26; H116 7.86 -5.45 17.36; H117 6.54 -4.22 17.31; H118 6.57 -5.50 18.50; C119 6.55 0.35 17.92; C120 6.52 -0.80 18.93; H121 5.51 0.59 17.65; H122 6.93 1.25 18.41; H123 6.16 -1.74 18.49; H124 5.89 -0.62 19.81; H125 7.52 -0.95 19.39", "the deeper bound state": "Al75 9.37 2.61 16.08; Al84 7.01 0.25 16.31; O86 7.74 1.80 15.75; O87 6.43 -0.65 14.83; F100 10.18 0.97 16.47; F101 8.37 -0.77 16.82; Al104 9.83 -0.18 17.79; C105 5.63 0.50 17.66; C106 5.24 1.97 17.89; H107 5.97 0.07 18.61; H108 4.75 -0.08 17.37; H109 4.84 2.43 16.98; H110 6.09 2.58 18.20; H111 4.47 2.07 18.66; C112 9.00 0.68 19.33; C113 8.47 -0.35 20.34; H114 8.19 1.36 19.03; H115 9.73 1.33 19.81; H116 9.27 -1.00 20.72; H117 7.72 -1.01 19.90; H118 8.00 0.12 21.21; C119 11.31 -1.44 17.87; C120 12.27 -1.12 19.04; H121 11.87 -1.35 16.93; H122 10.98 -2.48 17.93; H123 12.65 -0.10 18.98; H124 13.14 -1.78 19.04; H125 11.77 -1.22 20.01"}, "notes_on_the_results": {"doubts": ["The path's start lies 0.42 eV above the adsorbed complex. No path up to it was converged, so a higher saddle may lie there.", "At the path's start F100 has already moved 1.1 Å, and bonded to a new metal atom. That move's saddle wasn't sought, and may be the higher one."]}, "run_times": ["search for a molecule's low forms with the learned potential OrbMol-v2, 2 runs (16 to 22 atoms): 86 to 101 s each on 8 vCPUs (AMD EPYC).", "search for the step's paths with the learned potential PET-MAD and D3(BJ) (125 atoms): 10,000 s on 16 vCPUs (AMD EPYC).", "r²SCAN+rVV10 relaxation, with the learned potential PET-MAD choosing the steps, 13 runs (103 to 125 atoms): 49 to 276 s each on 16 vCPUs (AMD EPYC, AMD EPYC 9755, Intel Xeon).", "r²SCAN+rVV10 single point, with a search for lower electronic states, 16 runs (103 to 125 atoms): 51 to 191 s each on 16 vCPUs (AMD EPYC, AMD EPYC 9755, Intel Xeon).", "r²SCAN+rVV10 relaxation of a molecule in the DFT code, with the learned potential PET-MAD choosing the steps, 3 runs (16 to 22 atoms): 40 to 105 s each on 8 vCPUs (AMD EPYC, Intel Xeon).", "r²SCAN+rVV10 single point of a molecule in the DFT code, with a search for lower electronic states, 5 runs (16 to 22 atoms): 48 to 190 s each on 8 vCPUs (AMD EPYC, Intel Xeon).", "r²SCAN+rVV10 search for saddles and their ends in the DFT code, with the learned potential PET-MAD choosing the steps (125 atoms): 1,303 s on 16 vCPUs (AMD EPYC).", "rev-vdW-DF2 single point of a molecule in the DFT code, with a search for lower electronic states, 4 runs (16 to 22 atoms): 55 to 99 s each on 8 vCPUs (AMD EPYC, Intel Xeon).", "RPBE single point of a molecule in the DFT code, with a search for lower electronic states, 4 runs (16 to 22 atoms): 22 to 29 s each on 8 vCPUs (AMD EPYC, Intel Xeon).", "HSE06-D3(BJ) single point of a molecule in the DFT code, with a search for lower electronic states (22 atoms): 39 s on 16 vCPUs (AMD EPYC).", "ωB97M-V single point of a molecule in the DFT code, with a search for lower electronic states (22 atoms): 91 s on 16 vCPUs (AMD EPYC).", "HSE06-D3(BJ) single point of a molecule in the DFT code, with a search for lower electronic states (16 atoms): 125 s on 8 vCPUs (Intel Xeon).", "ωB97M-V single point of a molecule in the DFT code, with a search for lower electronic states (16 atoms): 188 s on 8 vCPUs (Intel Xeon).", "rev-vdW-DF2 single point, with a search for lower electronic states, 3 runs (103 to 125 atoms): 48 to 76 s each on 16 vCPUs (AMD EPYC, AMD EPYC 9755, Intel Xeon).", "RPBE single point, with a search for lower electronic states, 3 runs (103 to 125 atoms): 21 to 53 s each on 16 vCPUs (AMD EPYC, AMD EPYC 9755).", "HSE06-D3(BJ) single point, with a search for lower electronic states (103 atoms): 14 s on one H200.", "ωB97M-V single point, with a search for lower electronic states (103 atoms): 22 s on one H200.", "rev-vdW-DF2 single points on 4 structures in the DFT code, with a search for lower electronic states (125 atoms): 203 s on 16 vCPUs (AMD EPYC).", "RPBE single points on 4 structures in the DFT code, with a search for lower electronic states (125 atoms): 94 s on 16 vCPUs (AMD EPYC).", "HSE06-D3(BJ) single points on 4 structures in the DFT code, with a search for lower electronic states (125 atoms): 56 s on one H100.", "ωB97M-V single points on 4 structures in the DFT code, with a search for lower electronic states (125 atoms): 130 s on one H100.", "r²SCAN+rVV10 force constants by finite differences in the DFT code, 5 runs (103 to 125 atoms): 202 to 2,730 s each on 16 vCPUs (AMD EPYC, Intel Xeon).", "r²SCAN+rVV10 force constants by finite differences in the DFT code, 2 runs (16 to 22 atoms): 828 to 2,441 s each on 8 vCPUs (Intel Xeon).", "search for bound states with the learned potential PET-MAD and D3(BJ) (125 atoms): 334 s on 16 vCPUs (Intel Xeon).", "HSE06-D3(BJ) single point, with a search for lower electronic states, 2 runs (109 to 125 atoms): 13 to 25 s each on one H100.", "ωB97M-V single point, with a search for lower electronic states, 2 runs (109 to 125 atoms): 25 to 28 s each on one H100.", "search for low forms with the learned potential PET-MAD and D3(BJ), 3 runs (99 to 109 atoms): 1,219 to 3,802 s each on 16 vCPUs (AMD EPYC, Intel Xeon).", "search for low forms with the learned potential PET-MAD and D3(BJ) (103 atoms): 2,153 s on 32 vCPUs (Intel Xeon).", "r²SCAN+rVV10 relaxation of a molecule in the DFT code, with the learned potential OrbMol-v2 choosing the steps, 2 runs (16 to 22 atoms): 45 to 56 s each on 16 vCPUs (AMD EPYC).", "HSE06-D3(BJ) single point of a molecule in the DFT code, with a search for lower electronic states, 2 runs (16 to 22 atoms): 11 to 19 s each on one H200.", "ωB97M-V single point of a molecule in the DFT code, with a search for lower electronic states, 2 runs (16 to 22 atoms): 24 to 29 s each on one H200."]}